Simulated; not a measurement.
{"property": "energy of a planar fault", "host": "InAs", "host_structure": "zinc-blende", "fault": "intrinsic stacking fault on (1 1 1)", "condition": "2×10²⁰ free electrons per cm³", "series": ["The intrinsic stacking fault on (1 1 1) in zinc-blende InAs, by free carriers"], "definition": "The energy is the excess over the perfect crystal, for each unit of the fault's area. The carriers have a uniform background of opposite charge in place of dopants, in the neutral crystal's lattice. The smearing weakens their binding, and a deep level can draw only on the carriers of this short cell.", "method": "r²SCAN, with plane waves and PAW, in a periodic cell of 28 atoms with no vacuum, and one fault in its 49 Å. The stacking defines the structure, so none was searched for. The atoms and the cell relaxed along the normal, keeping the threefold symmetry. The plane waves faded out smoothly about a cutoff of 390 eV, with Gaussian smearing of 0.1 eV, and energies are taken to zero width. It was relaxed on 12×12×1 k-points, and its energy is on 23×23×2. The DFT code's search for lower electronic states ran on each final structure, and included magnetic ones. HSE06, PBEsol and LDA repeated it as single points on r²SCAN's structures, at 300, 300 and 300 eV. The structures were scaled by 0.996 for PBEsol and 0.986 for LDA, which brings the pure host to that functional's own volume. HSE06 took the coarser mesh, and its energies add r²SCAN's change from that to the finer one. There is no spin–orbit coupling, and no vibration or temperature. Neighbours are listed out to 3.23 Å, or to 1.22 times the nearest one's distance if that is more.", "known_errors": "Against measured intrinsic, I2 and single Shockley faults in 20 semiconductors, the median error was 10% (6 mJ/m²) in r²SCAN, 11% in HSE06, 18% in PBEsol and 29% in LDA. r²SCAN missed by a factor of 1.7 to 4.6 in ZnO, where it was low, and in GaN, InN, BeO, ZnS and ZnSe, where it was high. Other stackings' energies weren't checked. Cells half as long again moved 14 faults' energies by 1.2 mJ/m² (0.5%) on average, and at most by 9 (2.5%). The effect of strain or of carriers hasn't been checked against measurements.", "doubts": ["Some of these results are doubtful; see the notes after them."], "fault_energy_mJ_per_m2": {"r2SCAN": 31.5, "HSE06": 28.8, "PBEsol": 33.6, "LDA": 37.0}, "agreement": "The methods agree on the sign. They span 8.2, or 25% of their mean size.", "at_the_fault_r2SCAN": {"energy_for_each_cell_of_the_plane_meV": 31.8, "area_of_that_cell_ang2": 16.16, "on_the_coarser_mesh_mJ_per_m2": 31.3, "expansion_along_the_normal_ang": 0.017, "layers_by_cubic_or_hexagonal_stacking": "cccccchhcccccc", "nearest_inequivalent_atoms": [{"element": "As", "height_ang": -3.98, "stacking": "cubic", "neighbours_ang": "4 In at 2.646", "bader_charge_e": -0.85}, {"element": "In", "height_ang": -3.1, "stacking": "hexagonal", "neighbours_ang": "3 As at 2.646, 1 As at 2.654", "bader_charge_e": 0.84}, {"element": "As", "height_ang": -0.44, "stacking": "hexagonal", "neighbours_ang": "3 In at 2.646, 1 In at 2.654", "bader_charge_e": -0.86}, {"element": "In", "height_ang": 0.44, "stacking": "hexagonal", "neighbours_ang": "3 As at 2.646, 1 As at 2.653", "bader_charge_e": 0.85}, {"element": "As", "height_ang": 3.1, "stacking": "hexagonal", "neighbours_ang": "3 In at 2.645, 1 In at 2.653", "bader_charge_e": -0.85}, {"element": "In", "height_ang": 3.98, "stacking": "cubic", "neighbours_ang": "4 As at 2.645", "bader_charge_e": 0.84}]}, "perfect_crystal_r2SCAN": {"space_group": "F-43m (216)", "unstrained_cell_to_which_the_indices_refer": {"a_ang": 6.109, "b_ang": 6.109, "c_ang": 6.109, "alpha": 90.0, "beta": 90.0, "gamma": 90.0}, "bulk_modulus_at_fixed_shape_and_sites_GPa": 57, "unstrained_gap_eV": 0.09, "atoms": [{"element": "As", "neighbours_ang": "4 In at 2.645", "bader_charge_e": -0.85}, {"element": "In", "neighbours_ang": "4 As at 2.645", "bader_charge_e": 0.84}]}, "structure_r2SCAN": {"space_group": "P3m1 (156)", "cell_ang": [[4.32, 0.0, 0.0], [2.16, 3.741, 0.0], [0.0, 0.0, 49.396]], "atoms_ang": ["In 0.000 0.000 -0.009", "As 0.000 0.000 2.636", "In 4.320 2.494 3.518", "As 4.320 2.494 6.164", "In 2.160 1.247 7.045", "As 2.160 1.247 9.691", "In 0.000 0.000 10.572", "As 0.000 0.000 13.218", "In 4.320 2.494 14.099", "As 4.320 2.494 16.745", "In 2.160 1.247 17.626", "As 2.160 1.247 20.271", "In 0.000 0.000 21.155", "As 0.000 0.000 23.809", "In 2.160 1.247 24.694", "As 2.160 1.247 27.347", "In 0.000 0.000 28.227", "As 0.000 0.000 30.871", "In 4.320 2.494 31.753", "As 4.320 2.494 34.398", "In 2.160 1.247 35.279", "As 2.160 1.247 37.925", "In 0.000 0.000 38.806", "As 0.000 0.000 41.452", "In 4.320 2.494 42.333", "As 4.320 2.494 44.979", "In 2.160 1.247 45.860", "As 2.160 1.247 48.506"]}, "notes_on_the_results": {"doubts": ["In HSE06 the DFT code warned of gap_may_close. That is a numerical caution on a cell with little or no gap, and not a finding."]}, "run_times": ["r²SCAN relaxation of the perfect crystal, in the DFT code (2 atoms): 10 s on 8 vCPUs (AMD EPYC).", "r²SCAN relaxation of a fault, with single points of it and of the perfect crystal, in the DFT code (28 atoms): 799 s on 16 vCPUs (Intel Xeon 6975P-C).", "HSE06 single points on r²SCAN's structures, in the DFT code (28 atoms): 578 s on 16 vCPUs (AMD EPYC).", "PBEsol search for the perfect crystal's volume, in the DFT code (2 atoms): 4 s on 8 vCPUs (AMD EPYC).", "PBEsol single points on r²SCAN's structures, in the DFT code (28 atoms): 336 s on 16 vCPUs (Intel Xeon 6975P-C).", "LDA search for the perfect crystal's volume, in the DFT code (2 atoms): 4 s on 8 vCPUs (AMD EPYC).", "LDA single points on r²SCAN's structures, in the DFT code (28 atoms): 330 s on 16 vCPUs (Intel Xeon 6975P-C)."]}